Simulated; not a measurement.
{"formula": "YbTe", "space_group": "Fm-3m", "property": "relaxed structure and ground state", "method": {"name": "r²SCAN-L", "program": "VASP 6.6.1", "in_general": "The crystal is relaxed with density functional theory in VASP, a plane-wave PAW code, using r²SCAN-L, a meta-GGA functional that takes the density's Laplacian in place of the orbitals' kinetic energy, with spin. DFT starts from a learned potential's guess (PET-MAD or PET-OMat) where that lies near the starting structure, and from the starting structure too where the guess goes far. A few collinear magnetic orders are tried wherever a moment survives, and the relaxation keeps the starting symmetry unless such an order lowers it. All this is at 0 K, for perfectly ordered crystals, without zero-point energy, spin–orbit coupling, a Hubbard U or long-range dispersion forces. VASP gives the energies, forces and stresses, and our own optimiser moves the atoms and the cell, with the stress corrected for the finite cutoff. With moments it converges badly in VASP at these settings. In our tests on 16 small magnets a tenth of its runs failed, and only four crystals had a result after four or more hours on 16 CPUs. Four elements that it doesn't take here converged in it to energies that seem too low by over 0.1 eV per atom, and a compound could do the same.", "caveats": ["In our tests this functional took one or more elements, which it isn't run on, to energies that seem too low by over 0.1 eV per atom. A compound could do the same."]}, "caution": "Some of these results are doubtful; see the notes after them.", "structure": {"cell": {"a": 6.284}, "sites": [["Yb", "4a", 0, 0, 0], ["Te", "4b", 0.5, 0.5, 0.5]], "relaxed_in": "r²SCAN-L", "starting_structure": "a measured one from the Crystallography Open Database", "before_relaxation": {"space_group": "Fm-3m", "cell": {"a": 6.366}, "sites": [["Yb", "4a", 0, 0, 0], ["Te", "4b", 0.5, 0.5, 0.5]]}}, "values": {"volume_Å3_per_atom": 31.02, "density_g_per_cm3": 8.05, "formation_energy_eV_per_atom": -1.721, "band_gap_eV": 0.0, "magnetic_order": "none"}, "measured": ["Measured at an unlisted temperature: a = 6.366 Å (Colloques Internationaux du Centre National de la Recherche Scientifique 157, 397, 1967; COD 1540129). The relaxed volume is 3.8% smaller."], "notes_on_the_results": {"notes": ["Relaxed YbTe: space group Fm-3m, 2 atoms in the primitive cell, 31.02 Å³ per atom, 8.05 g/cm³", "Neighbours: Yb has 6 Te at 3.14 Å [YbTe₆ octahedron]. Te has 6 Yb at 3.14 Å.", "Formation energy: −1.721 eV per atom, from fcc Yb (space group Fm-3m) and trigonal Te (space group P3_121).", "Magnetism: no moments. No lower state came from starting with parallel spins.", "Band gap (r²SCAN-L): none, as the valence and conduction bands overlap, by at least 0.14 eV. The density of states at the Fermi level, averaged over about 0.1 eV, is 0.41 per eV per atom. But r²SCAN-L puts ytterbium's filled 4f states too high, which often closes a gap. The electrons here nearly fill whole bands, so the real crystal may well be a semiconductor."], "on_the_method": {"caveats": ["The density of states at the Fermi level, averaged over about 0.1 eV, is 0.41 per eV per atom. But r²SCAN-L puts ytterbium's filled 4f states too high, which often closes a gap."]}}, "run_times": {"this_calculation": ["VASP, r²SCAN-L single point, 3 runs (2 atoms, light settings): from 78 s (9×9×9 k-mesh) to 2.8 min (9×9×9 k-mesh, spin-polarised) on 4 vCPUs (AMD EPYC), summing to 6.5 min.", "The learned potential PET-OMat, finite-difference Hessian to precondition DFT's relaxation, 2 runs (2 atoms): 7 to 8 s each on 4 vCPUs.", "VASP, r²SCAN-L relaxation, 2 runs (2 atoms): 9.3 min (9×9×9 k-mesh, 4 steps) and 40 min (12×12×12 k-mesh, 7 steps) on 4 vCPUs.", "VASP, r²SCAN-L single point with band energies (2 atoms, 9×9×9 k-mesh, bands at 72 k-points): 2.0 min on 4 vCPUs (AMD EPYC).", "Together these used 3.9 vCPU-hours."]}}